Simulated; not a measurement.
{"formula": "CeB2C", "space_group": "R-3m", "property": "phonon spectrum", "method": {"name": "harmonic phonons by finite displacements in r²SCAN", "program": "The DFT code for the forces and phonopy 4.13 for the interpolation, with our own scripts for the force constants and sums", "known_error": "In our tests on crystals that r²SCAN makes magnetic metals, the highest optical frequency at Γ, without any longitudinal shift, was typically 4% from the measured one and at worst 19% (12 crystals), but it gave a stable ferromagnet (hcp Co) a large imaginary mode in two programs."}, "notes": ["The force constants are from frozen waves at 4 distinct wavevectors, on a superlattice that is at least 10 Å across.", "The electrons are smeared by 0.15 eV, which weakens any anomaly that comes from the Fermi surface.", "The sums over the modes are given whether or not the crystal survives to each temperature, and leave out anharmonicity, thermal expansion, the electrons' part and the spins' part.", "The k-points can move a metal's low modes far: in our tests a denser mesh raised one by half in one metal, and made a large imaginary one real in another.", "The spectrum is that of this magnetic state, and weak moments that the real metal lacks could hide an instability.", "An instability that the Fermi surface causes between the calculated wavevectors could be missed, as could a weak one to a uniform strain.", "The Debye temperature is that of a Debye spectrum with the same mean frequency, and can lie far from the usual one, which rests on the sound waves.", "The dispersion's lines are in the reciprocal axes of the conventional cell, and run from Γ up to the wave that doubles the primitive cell. A point with * is interpolated, which is least sure for the lowest branches, and can make a real mode imaginary.", "Wavevectors q are in the reciprocal axes of the conventional cell.", "The remaining notes are on the crystal's structure and ground state.", "r²SCAN leaves the 4f electron of trivalent Ce at the Fermi level, which can make an insulator a metal. A partly filled 4f shell has several states in r²SCAN, and a calculation can end in one that is up to 0.1 eV per atom above the lowest.", "r²SCAN can give a metal moments that are too large, or that the real one lacks, and can choose the wrong order."], "caution": "The crystal's structure or ground state is in some doubt; see the notes after the results.", "values": {"has_imaginary_modes": false, "highest_frequency_cm-1": 1356, "optical_frequencies_at_gamma_cm-1": [128, 128, 144, 144, 153, 158, 255, 265, 265, 339, 339, 376, 377, 377, 453, 453, 493, 498, 510, 510, 527, 534, 606, 606, 621, 621, 668, 903, 916, 916, 1309, 1309, 1356], "frequencies_at_zone_boundary_cm-1": {"q = (1/2, 0, 1/2)": [100, 106, 114, 120, 126, 133, 142, 154, 167, 245, 320, 324, 338, 350, 366, 381, 399, 427, 445, 459, 470, 491, 495, 525, 555, 556, 598, 637, 648, 665, 886, 912, 940, 1312, 1327, 1339], "q = (0, 0, 3/2)": [110, 110, 126, 140, 140, 149, 149, 149, 196, 244, 244, 302, 342, 342, 391, 391, 417, 440, 440, 483, 494, 528, 528, 532, 532, 605, 605, 625, 625, 668, 904, 913, 913, 1307, 1307, 1350], "q = (0, 1/2, 1)": [111, 113, 119, 119, 126, 130, 161, 163, 173, 264, 321, 333, 344, 345, 360, 371, 410, 424, 445, 449, 483, 483, 500, 529, 552, 560, 599, 637, 647, 663, 885, 910, 942, 1310, 1324, 1339]}, "dispersion_cm-1": {"(ζ, 0, 0)": {"ζ = 0": [0, 0, 0, 128, 128, 144, 144, 153, 158, 255, 265, 265, 339, 339, 376, 377, 377, 453, 453, 493, 498, 510, 510, 527, 534, 606, 606, 621, 621, 669, 903, 916, 916, 1309, 1309, 1356], "ζ = 3/4*": [102, 104, 119, 130, 132, 141, 149, 158, 175, 274, 281, 313, 333, 340, 365, 398, 414, 431, 450, 452, 483, 500, 514, 516, 547, 587, 609, 629, 649, 659, 896, 912, 927, 1309, 1314, 1347], "ζ = 3/2": [111, 113, 119, 119, 126, 130, 161, 163, 173, 264, 321, 333, 344, 345, 360, 371, 410, 424, 445, 449, 483, 483, 500, 529, 552, 560, 599, 637, 647, 663, 885, 910, 942, 1310, 1324, 1339]}, "(ζ, ζ, 0)": {"ζ = 0": [0, 0, 0, 128, 128, 144, 144, 153, 158, 255, 265, 265, 339, 339, 376, 377, 377, 453, 453, 493, 498, 510, 510, 527, 534, 606, 606, 621, 621, 669, 903, 916, 916, 1309, 1309, 1356], "ζ = 1/3*": [104, 107, 115, 125, 127, 132, 150, 159, 170, 249, 317, 322, 331, 333, 337, 410, 416, 440, 465, 467, 474, 484, 496, 529, 553, 554, 560, 645, 657, 658, 893, 893, 951, 1312, 1332, 1332], "ζ = 1/2": [111, 113, 119, 119, 126, 130, 161, 163, 173, 264, 321, 333, 344, 345, 360, 371, 410, 424, 445, 449, 483, 483, 500, 529, 552, 560, 599, 637, 647, 663, 885, 910, 942, 1310, 1324, 1339]}, "(0, 0, ζ)": {"ζ = 0": [0, 0, 0, 128, 128, 144, 144, 153, 158, 255, 265, 265, 339, 339, 376, 377, 377, 453, 453, 493, 498, 510, 510, 527, 534, 606, 606, 621, 621, 669, 903, 916, 916, 1309, 1309, 1356], "ζ = 3/4*": [74, 74, 122, 134, 134, 143, 147, 147, 168, 257, 257, 279, 339, 339, 385, 385, 400, 447, 447, 487, 493, 519, 519, 529, 534, 606, 606, 623, 623, 668, 904, 915, 915, 1308, 1308, 1353], "ζ = 3/2": [110, 110, 126, 140, 140, 149, 149, 149, 196, 244, 244, 302, 342, 342, 391, 391, 417, 440, 440, 483, 494, 528, 528, 532, 532, 605, 605, 625, 625, 668, 904, 913, 913, 1307, 1307, 1350]}}, "density_of_states": {"bin_width_cm-1": 100, "percent_of_modes": [2, 22, 4, 15, 17, 12, 10, 0, 3, 6, 0, 0, 0, 8]}, "mean_frequency_cm-1": 489, "mean_frequency_by_element_cm-1": {"Ce": 138, "B": 599, "C": 620}, "debye_temperature_of_the_mean_frequency_K": 938, "widest_gap_cm-1": 356, "branch_groups": [{"branches": 9, "range_cm-1": [0, 196], "kinetic_energy_percent": {"Ce": 97}}, {"branches": 18, "range_cm-1": [244, 613], "kinetic_energy_percent": {"B": 61, "C": 38}}, {"branches": 3, "range_cm-1": [621, 669], "kinetic_energy_percent": {"B": 95}}, {"branches": 3, "range_cm-1": [885, 951], "kinetic_energy_percent": {"B": 99}}, {"branches": 3, "range_cm-1": [1307, 1356], "kinetic_energy_percent": {"C": 63, "B": 37}}], "zero_point_energy_meV_per_atom": 90.9, "vibrational_free_energy_meV_per_atom": {"50 K": 91, "100 K": 90, "200 K": 83, "298 K": 70, "600 K": -2, "1000 K": -149}, "vibrational_entropy_J_per_K_mol_atoms": {"50 K": 0.9, "100 K": 3.7, "200 K": 9.9, "298 K": 15.7, "600 K": 29.1, "1000 K": 40.8}, "isochoric_heat_capacity_J_per_K_mol_atoms": {"50 K": 2.3, "100 K": 6.1, "200 K": 12.4, "298 K": 16.4, "600 K": 21.6, "1000 K": 23.6}, "isochoric_specific_heat_at_298_K_J_per_g_K": 0.378, "mean_on_site_force_constant_N_per_m": {"Ce": 176, "B": 276, "C": 370}, "rms_displacement_along_one_axis_at_298_K_Å": {"Ce": 0.059, "B": 0.069, "C": 0.068}, "rms_displacement_along_one_axis_at_0_K_Å": {"Ce": 0.031, "B": 0.057, "C": 0.055}, "rms_displacement_by_axis_at_298_K_Å": {"Ce": {"c": 0.057, "perpendicular to c": 0.061}, "B": {"c": 0.083, "perpendicular to c": 0.061}, "C": {"c": 0.075, "perpendicular to c": 0.065}}}, "structure": {"cell": {"a": 6.617, "c": 11.304}, "sites": [["Ce", "3a", 0, 0, 0], ["Ce", "6c", 0, 0, 0.3126], ["B", "18g", 0.2754, 0, 0.5], ["C", "9d", 0.5, 0, 0.5]], "relaxed_in": "r²SCAN", "starting_structure": "a measured one from the Crystallography Open Database"}, "ground_state": {"method": "r²SCAN", "program": "dft", "energy_above_hull_meV_per_atom": 0, "magnetic_order": "antiferromagnetic"}, "notes_on_the_results": {"notes": ["The zone's boundary is listed only where a wave doubles the cell. The softest mode there has 96% of its kinetic energy on Ce, and moves the atoms mostly perpendicular to c. Ce moves furthest.", "The forces are those of its calculated antiferromagnetic order at 0 K.", "The remaining notes are on the crystal's structure and ground state.", "Learned potentials relaxed some other structures of this formula and put them higher, and DFT didn't calculate them, so one may still be lower."]}, "run_times": {"this_property": ["r²SCAN single point, 40 runs (spin-polarised): from 53 s (24 atoms, 320 k-points) to 35 min (48 atoms, 160 k-points) on 16 vCPUs, summing to 10 h.", "r²SCAN single point (48 atoms, 160 k-points, spin-polarised): 16 min on 32 vCPUs (Intel Xeon).", "phonopy, phonon spectrum and thermal properties from given force constants (12 atoms): 1 s on 4 vCPUs (Intel Xeon).", "phonopy, phonon density of states from given force constants (12 atoms): 1 s on 4 vCPUs (Intel Xeon).", "phonopy, phonon dispersion from given force constants (12 atoms): 1 s on 4 vCPUs (Intel Xeon).", "Together these used 171 vCPU-hours."]}}